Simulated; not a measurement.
{"formula": "NH4NaPO3F·H2O", "space_group": "Pc", "property": "orbital make-up of the electronic states", "method": {"name": "r²SCAN+rVV10, with Löwdin's projections of the states", "program": "our DFT code", "known_error": "In our tests on 61 crystals, our DFT code and VASP agreed within 0.05 eV on a centre and 1 point on a share nine times in ten, but another choice of orbitals often changes a share by 10 to 60% of itself, and typically moves a centre by 0.1 eV, or by 0.3 for an early metal's d and 0.7 for a metal's p."}, "notes": ["Our DFT code projects the states on free atoms' orbitals, made orthogonal by Löwdin's method, and our own script averages over energy, so counts and shares are approximate.", "A shell's centre is the mean energy of the middle 80% of its filled states, over all its element's atoms, and its marks are the means around their 10% and 90% points. Its count includes its share of the bonds, so a formally empty shell has one too.", "What a shell has below the lowest energy that is counted, as in the 2s bands of N, O and F, is left out, so its count can be short.", "Energies are from the valence-band top, and states are counted down to −12 eV. A shell may have gaps between its marks, so its centre is a mean and needn't be a level. Weight in a distant band can pull a mark far out, and the centre too.", "The shares of the highest filled and the lowest empty state are means over any states that are degenerate with them. Those within 0.3 eV can differ, since a flatter band nearby can outweigh that state.", "The remaining notes are on the crystal's structure and ground state.", "The gap in r²SCAN+rVV10 is typically 20 to 30% too narrow, by our tests."], "caution": "Some of these results are doubtful; see the notes after them.", "structure": {"cell": {"a": 4.842, "b": 8.878, "c": 7.623, "beta": 128.04}, "sites": [["Na", "2a", 0, 0.0394, 0], ["P", "2a", 0.3959, 0.2195, 0.5108], ["O", "2a", 0.067, 0.1735, 0.2853], ["O", "2a", 0.3378, 0.2222, 0.9889], ["O", "2a", 0.4387, 0.3883, 0.5517], ["O", "2a", 0.471, 0.128, 0.7024], ["N", "2a", 0.8935, 0.4476, 0.0109], ["H", "2a", -0.0213, 0.3527, 0.1092], ["H", "2a", 0.1039, 0.494, 0.5415], ["H", "2a", 0.3513, 0.1976, 0.8692], ["H", "2a", 0.5797, 0.2092, 0.1217], ["H", "2a", 0.7329, 0.4155, 0.8447], ["H", "2a", 0.7461, 0.4863, 0.5376], ["F", "2a", 0.7088, 0.1771, 0.5]], "relaxed_in": "r²SCAN+rVV10", "starting_structure": "a measured one from the Crystallography Open Database"}, "values": {"filled_shells": {"P 3p": {"electrons_per_atom": 1.1, "centre_eV": -4.41, "lower_mark_eV": -7.2, "upper_mark_eV": -1.9}, "O 2p": {"electrons_per_atom": 5.1, "centre_eV": -2.19, "lower_mark_eV": -5.8, "upper_mark_eV": -0.4}, "N 2p": {"electrons_per_atom": 4.2, "centre_eV": -6.62, "lower_mark_eV": -7.0, "upper_mark_eV": -3.8}, "H 1s": {"electrons_per_atom": 0.4, "centre_eV": -6.65, "lower_mark_eV": -7.1, "upper_mark_eV": -5.1}, "F 2p": {"electrons_per_atom": 5.6, "centre_eV": -5.01, "lower_mark_eV": -8.0, "upper_mark_eV": -2.6}}, "shares_within_0.3_eV_of_the_valence_band_top_percent": {"O 2p": 97, "N 2p": 2, "the rest": 1}, "shares_within_0.3_eV_of_the_conduction_band_bottom_percent": {"H 1s": 26, "O 2p": 2, "the rest": 71}, "shares_of_the_highest_filled_state_percent": {"O 2p": 97, "N 2p": 1, "the rest": 1}, "shares_of_the_lowest_empty_state_percent": {"H 1s": 25, "O 2p": 1, "the rest": 73}}, "ground_state": {"method": "r²SCAN+rVV10", "program": "our DFT code", "energy_above_hull_meV_per_atom": 18, "magnetic_order": "none"}, "notes_on_the_results": {"notes": ["The rest of the states lies in shells that aren't named, such as most elements' outer s, or in no orbital, as between the atoms. At the conduction-band bottom it is so large that the named shells are a poor description. Most metals' empty p shells aren't projected on, so their neighbours' counts and shares take in part of that weight."]}, "run_times": {"this_property": ["Our DFT code, r²SCAN+rVV10 single point with density of states (28 atoms, 60 k-points, 756-point k-mesh for the density of states): 50 s on 16 vCPUs (AMD EPYC)."]}}